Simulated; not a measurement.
{"formula": "Ni2RuIr2", "space_group": "Immm", "property": "plasma frequency and Fermi velocity", "method": {"name": "r²SCAN", "program": "The DFT code and BoltzTraP2 26.3.1", "known_error": "In our tests on 28 metals, its plasma frequencies missed the measured ones by 13% in the median and were mostly too high, most of all in the magnets Fe and FeSn, at 1.7 and 2.6 times the measured."}, "notes": ["BoltzTraP2 interpolated the bands from 3591 irreducible k-points. The sums over the Fermi surface are at 300 K, without spin–orbit coupling. The plasma frequency is Drude's, unscreened. All electrons are taken to have one mean free path λ, which isn't calculated. Correlations that make electrons heavier are left out.", "These are the figures of the magnetic order that is given, and can change much with that order.", "The remaining notes are on the crystal's structure and ground state.", "r²SCAN can give a metal moments that are too large, or that the real one lacks, and can choose the wrong order."], "values": {"plasma_frequency_eV": 5.91, "rms_fermi_velocity_1e5_m_per_s": 3.74, "resistivity_times_mean_free_path_1e-16_ohm_m2": 5.83, "lowest_plasma_frequency_eV": 5.2, "highest_plasma_frequency_eV": 6.57, "resistivity_times_mean_free_path_along_best_axis_1e-16_ohm_m2": 4.82, "resistivity_times_mean_free_path_along_worst_axis_1e-16_ohm_m2": 6.8, "spin_polarisation_of_current_percent": -4}, "structure": {"cell": {"a": 2.664, "b": 3.703, "c": 12.927}, "sites": [["Ni", "4i", 0, 0, 0.2028], ["Ru", "2a", 0, 0, 0], ["Ir", "4i", 0, 0, 0.3955]], "relaxed_in": "r²SCAN", "starting_structure": "a calculated one from the Alexandria database"}, "ground_state": {"method": "r²SCAN", "program": "dft", "energy_above_hull_meV_per_atom": 59, "magnetic_order": "ferromagnetic"}, "notes_on_the_results": {"notes": ["The plasma frequency is 6.57 eV along a, 5.88 along c and 5.20 along b, with a root mean square of 5.91.", "The resistivity times λ is 4.82 × 10⁻¹⁶ Ω m² along a, 6.26 along c and 6.80 along b, with a harmonic mean of 5.83.", "The mean plasma frequency is 4.10 eV for the majority spin and 4.26 eV for the minority spin, which add in squares. In these sums the two spins have 0.46 and 0.76 states per eV and atom, with root-mean-square velocities of 4.22 and 3.41 × 10⁵ m/s. With one relaxation time, the current's spin polarisation is 4%, in favour of the minority spin."]}, "run_times": {"this_property": ["r²SCAN single point with band energies, 12 runs (5 atoms, 1,600 k-points, spin-polarised): from 13 s (bands at 197 k-points) to 27 s (bands at 718 k-points) on 16 vCPUs (AMD EPYC), summing to 3.8 min.", "BoltzTraP2, band interpolation and Boltzmann transport, 3 runs (5 atoms, 16 bands): from 13 s (197 irreducible k-points) to 23 s (1,296 irreducible k-points) on 4 vCPUs (AMD EPYC), summing to 51 s.", "BoltzTraP2, band interpolation and Boltzmann transport (5 atoms, 16 bands, 3,591 irreducible k-points): 55 s on 32 vCPUs (Intel Xeon).", "Together these used 93 vCPU-minutes."]}}